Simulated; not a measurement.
{"formula": "LaPt2Zn3", "space_group": "P6/mmm", "property": "plasma frequency and Fermi velocity", "method": {"name": "r²SCAN", "program": "The DFT code and BoltzTraP2 26.3.1", "known_error": "In our tests on 28 metals, its plasma frequencies missed the measured ones by 13% in the median and were mostly too high, most of all in the magnets Fe and FeSn, at 1.7 and 2.6 times the measured."}, "notes": ["BoltzTraP2 interpolated the bands from 396 irreducible k-points. The sums over the Fermi surface are at 300 K, without spin–orbit coupling. The plasma frequency is Drude's, unscreened. All electrons are taken to have one mean free path λ, which isn't calculated. Correlations that make electrons heavier are left out."], "structure": {"cell": {"a": 5.461, "c": 4.21}, "sites": [["La", "1a", 0, 0, 0], ["Pt", "2c", "1/3", "2/3", 0], ["Zn", "3g", 0.5, 0, 0.5]], "relaxed_in": "r²SCAN", "starting_structure": "a calculated one from the Open Quantum Materials Database"}, "values": {"plasma_frequency_eV": 5.74, "rms_fermi_velocity_1e5_m_per_s": 7.51, "resistivity_times_mean_free_path_1e-16_ohm_m2": 11.9, "lowest_plasma_frequency_eV": 4.15, "highest_plasma_frequency_eV": 8.03, "resistivity_times_mean_free_path_along_best_axis_1e-16_ohm_m2": 6.64, "resistivity_times_mean_free_path_along_worst_axis_1e-16_ohm_m2": 19.8}, "ground_state": {"method": "r²SCAN", "program": "dft", "energy_above_hull_meV_per_atom": 29, "magnetic_order": "none"}, "notes_on_the_results": {"notes": ["The plasma frequency is 4.15 eV in the ab plane and 8.03 along c, with a root mean square of 5.74. On their own k-mesh, these sums have 0.41 states per eV and atom at the Fermi level.", "The resistivity times λ is 19.8 × 10⁻¹⁶ Ω m² in the ab plane and 6.64 along c, with a harmonic mean of 11.9."]}, "run_times": {"this_property": ["r²SCAN single point with band energies, 4 runs (6 atoms, 490 k-points): from 10 s (bands at 72 k-points) to 31 s (bands at 320 k-points) on 4 vCPUs, summing to 72 s.", "r²SCAN single point with band energies (6 atoms, 490 k-points, bands at 396 k-points): 7 s on 16 vCPUs (AMD EPYC).", "BoltzTraP2, band interpolation and Boltzmann transport, 3 runs (6 atoms, 4 bands): from 7 s (72 irreducible k-points) to 9 s (171 irreducible k-points) on 4 vCPUs (AMD EPYC), summing to 23 s.", "Together these used 8.2 vCPU-minutes."]}}